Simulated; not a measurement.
{"formula": "Mg3TiCo2", "space_group": "Fd-3m", "property": "orbital make-up of the electronic states", "method": {"name": "r²SCAN, with Löwdin's projections of the states", "program": "our DFT code", "known_error": "In our tests on 61 crystals, our DFT code and VASP agreed within 0.05 eV on a centre and 1 point on a share nine times in ten, but another choice of orbitals often changes a share by 10 to 60% of itself, and typically moves a centre by 0.1 eV, or by 0.3 for an early metal's d and 0.7 for a metal's p."}, "notes": ["Our DFT code projects the states on free atoms' orbitals, made orthogonal by Löwdin's method, and our own script averages over energy, so counts and shares are approximate.", "A shell's centre is the mean energy of the middle 80% of its filled states, over all its element's atoms, and its marks are the means around their 10% and 90% points. Its count includes its share of the bonds, so a formally empty shell has one too.", "Energies are from the Fermi level, and states are counted down to −12 eV, or −17 for Ti 3d. A shell may have gaps between its marks, so its centre is a mean and needn't be a level. Weight in a distant band can pull a mark far out, and the centre too.", "Densities of states are of both spins, and are converged to about 5%, except beside narrow peaks and in dips. Those at the Fermi level are averaged over about 0.1 eV, so beside a steep edge they take in its tail.", "The remaining notes are on the crystal's structure and ground state.", "r²SCAN puts the magnetic metals Cr, Fe and Co too low in energy beside many of their compounds, so one that has been made can seem unstable, most of all where that element is among its competing phases.", "r²SCAN can give a metal moments that are too large, or that the real one lacks, and can choose the wrong order."], "caution": "Some of these results are doubtful; see the notes after them.", "values": {"filled_shells": {"Ti 3d": {"electrons_per_atom": 3.2, "centre_eV": -1.72, "lower_mark_eV": -3.5, "upper_mark_eV": -0.4}, "Co 3d": {"electrons_per_atom": 8.0, "centre_eV": -1.79, "lower_mark_eV": -3.2, "upper_mark_eV": -0.6}}, "states_at_the_fermi_level_per_eV_per_atom": 0.51, "mean_states_per_eV_per_atom_in_ranges_from_the_fermi_level": {"−1.5 to 0 eV": 1.04, "−0.3 to 0 eV": 0.34, "0 to 0.3 eV": 0.58, "0 to 1.5 eV": 0.5}, "shares_at_the_fermi_level_percent": {"Co 3d": 35, "Ti 3d": 23, "the rest": 42}, "states_at_the_fermi_level_per_eV_per_atom_of_its_element": {"Ti 3d": 0.7, "Co 3d": 0.54}}, "structure": {"origin_choice": 2, "cell": {"a": 11.577}, "sites": [["Mg", "48f", 0.4301, 0.125, 0.125], ["Ti", "16c", 0, 0, 0], ["Co", "32e", 0.2061, 0.2061, 0.2061]], "relaxed_in": "r²SCAN", "starting_structure": "a guess, made by putting other elements into another crystal's structure, and relaxing or resizing it with learned potentials"}, "ground_state": {"method": "r²SCAN", "program": "our DFT code", "energy_above_hull_meV_per_atom": 93, "magnetic_order": "antiferromagnetic"}, "notes_on_the_results": {"notes": ["Within 1.5 eV of the Fermi level the density of states, per eV and atom and averaged over about 0.1 eV, is highest (1.87) at −0.95 eV. It stays above half of that from −1.13 to −0.38 eV. Within 1.5 eV of the Fermi level it is lowest (0.24) at −0.20 eV.", "The rest of the states lies in shells that aren't named, such as most elements' outer s, or in no orbital, as between the atoms. At the Fermi level it is so large that the named shells are a poor description. Most metals' empty p shells aren't projected on, so their neighbours' counts and shares take in part of that weight."]}, "run_times": {"this_property": ["Our DFT code, r²SCAN single point with density of states (24 atoms, 6×6×6 k-mesh, 10×10×10 k-mesh for the density of states, spin-polarised): 90 s on 16 vCPUs (AMD EPYC)."]}}